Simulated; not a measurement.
{"formula": "Cs2IrBr6", "space_group": "Fm-3m", "property": "magnetic ground state among collinear orders", "method": {"name": "r²SCAN+rVV10", "program": "The DFT code, and the DFT code for spin–orbit coupling, in r²SCAN's locally collinear form", "known_error": "On oxides and halides that come out as metals without a U in our tests, it told rightly whether a magnet has a net moment or is an antiferromagnet in 25 of 44, and gave moments to 32 of 38 that have no magnetic order. Its competing phases and elements may have used any of our builds. Put on one zero, their energies agreed within 0.13 meV per atom in nine of ten, but about one magnetic run in fifty ended in another state."}, "notes": ["The moments are spins alone, and a site's is that within a sphere whose radius is about 0.4 of its atom's shortest bond. That holds only a third to three quarters of a 4d or 5d ion's spin.", "The values with spin–orbit coupling rest on a further run, with no atom moved and the spins started along c. All the others leave it out.", "The ground state's two gaps alone don't show whether spin–orbit coupling has inverted the bands.", "Without a U, r²SCAN+rVV10 can turn an insulating oxide or halide with moments into a metal.", "The magnetic orders were compared without spin–orbit coupling, which is strong on Ir, and can change which is lowest.", "r²SCAN+rVV10 can give a metal moments that are too large, or that the real one lacks, and can choose the wrong order."], "caution": "Some of these results are doubtful; see the notes after them.", "structure": {"cell": {"a": 10.554}, "sites": [["Cs", "8c", 0.25, 0.25, 0.25], ["Ir", "4a", 0, 0, 0], ["Br", "24e", 0.2357, 0, 0]], "relaxed_in": "r²SCAN+rVV10", "starting_structure": "a calculated one, made by putting other elements into a structure from the Materials Project or the Crystallography Open Database and relaxing it with the learned potential PET-OMat"}, "values": {"magnetic_order": "ferromagnetic", "kind_of_order_is_decided_in_this_method": false, "net_moment_μB_per_formula_unit": 1.0, "magnetisation_T": 0.04, "site_moments_μB": {"Ir": 0.57, "Br": 0.04}, "spin_polarisation_at_fermi_level_percent": -100, "whole_band_gap_of_the_insulating_spin_eV": 1.85, "with_spin_orbit": {"sizes_of_spin_moments_μB": {"Ir": 0.14}, "net_spin_moment_μB_per_formula_unit": 0.26}, "without_it_on_the_same_k_points": {"sizes_of_spin_moments_μB": {"Ir": 0.57}, "net_spin_moment_μB_per_formula_unit": 1.0}, "list_of_orders": [{"order": "parallel spins", "energy_meV_per_magnetic_atom": 0}, {"order": "spins opposed in 1/3 of the Ir–Ir pairs at 7.45 Å", "energy_meV_per_magnetic_atom": 0.6}, {"order": "spins opposed in 2/3 of the Ir–Ir pairs at 7.45 Å", "energy_meV_per_magnetic_atom": 2.7}, {"order": "spins opposed in all of the Ir–Ir pairs at 7.45 Å", "energy_meV_per_magnetic_atom": 4.1}]}, "ground_state": {"method": "r²SCAN+rVV10", "program": "The DFT code, and the DFT code for spin–orbit coupling, in r²SCAN's locally collinear form", "energy_above_hull_meV_per_atom": 0}, "notes_on_the_results": {"notes": ["By their coarse meshes of k-points, the list's energies can be several meV off.", "The polarisation is averaged over about 0.1 eV, and is negative since it favours the minority spin.", "The magnetic order is undecided, since the lowest states are too close to rank with confidence. One of them has opposed spins and no net moment, and the values are for another.", "This is the lowest state found from 13 collinear starts. The list's distances and energies, per Ir, are from rougher runs with fewer k-points, on one structure close to the final one. With the two compared states relaxed and with the full k-points, the best other state (spins opposed in half of the pairs at 7.45 Å) lies 2.3 meV per Ir higher.", "Parallel spins gain 10.9 meV per Ir on leaving the crystal's symmetry, under which the electrons share a degenerate level's orbitals equally. That comes from filling some of those orbitals rather than others, together with the distortion, and mostly from the filling if the atoms hardly move.", "A distortion to a lower symmetry strains the crystal by up to 0.3% and shifts atoms by up to 0.01 Å, which is averaged out in the structure that is given.", "It is a half-metal, with its gap in the majority spin.", "The run with the coupling has a gap of 0.17 eV, and the ground state has none without it, where one under 0.05 eV counts as none.", "With spin–orbit coupling, Ir's spin density can point many ways within each atom, and r²SCAN has no unique form for that. The run with it takes the locally collinear form, which follows the spin's direction at each point. The gap and Ir's spin can depend strongly on that choice, and on the code. The projected form, which is the DFT code's default and takes only the spin along one axis, tends to give narrower gaps, and the multicollinear form wider ones. None is known to be the most accurate.", "The integral of the spin density's size, whatever its direction, is 1.08 μB per formula unit with the coupling and 1.09 without it."]}}